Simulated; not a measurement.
{"formula": "K4Ba2SnP4", "space_group": "Cc", "property": "band gap", "method": {"name": "HSE06, without phonons or spin–orbit coupling, but for the values that name the coupling", "program": "dft", "known_error": "In our tests on 150 semiconductors to which it gave 1 to 4 eV, HSE06 missed the measured gap by 0.3 eV on average, and was up to about 1 eV too narrow in ionic ones."}, "notes": ["The change that spin–orbit coupling makes to the gap is from HSE06 made self-consistent with it."], "structure": {"cell": {"a": 10.289, "b": 17.742, "c": 7.79, "beta": 91.97}, "sites": [["K", "4a", 0, 0.0713, 0], ["K", "4a", 0.0809, 0.2362, 0.7033], ["K", "4a", 0.0893, 0.4275, 0.5467], ["K", "4a", 0.2971, 0.3547, 0.0216], ["Ba", "4a", 0.2877, 0.0269, 0.6988], ["Ba", "4a", 0.4996, 0.2371, 0.7072], ["Sn", "4a", 0.2962, 0.1666, 0.3184], ["P", "4a", 0.0886, 0.097, 0.4061], ["P", "4a", 0.2891, 0.3017, 0.421], ["P", "4a", 0.298, 0.16, 0.9888], ["P", "4a", 0.4953, 0.0958, 0.4403]], "relaxed_in": "r²SCAN+rVV10", "starting_structure": "a calculated one from the Materials Project"}, "values": {"band_gap_eV": 1.49, "gap_type": "direct", "valence_top_at": "Γ", "conduction_bottom_at": "Γ", "least_direct_gap_eV": 1.49, "band_gap_with_spin_orbit_eV": 1.48, "least_direct_gap_with_spin_orbit_eV": 1.48}, "ground_state": {"method": "r²SCAN+rVV10", "program": "dft", "energy_above_hull_meV_per_atom": 0, "band_gap_eV": 1.04, "band_gap_with_spin_orbit_eV": 1.02, "magnetic_order": "none"}, "run_times": {"this_property": ["HSE06 single point with band energies (22 atoms, 20 k-points, bands at 3 k-points): 67 s on 32 vCPUs (Intel Xeon).", "HSE06 single point with band energies (22 atoms, 6 k-points, bands at 1 k-point): 27 s on 16 vCPUs (Intel Xeon).", "HSE06+SOC single point with band energies (22 atoms, 6 k-points, bands at 1 k-point): 2.2 min on 32 vCPUs (Intel Xeon).", "Together these used 1.9 vCPU-hours."]}}